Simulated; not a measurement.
{"formula": "Y4IrGe8", "space_group": "Pmm2", "property": "Mössbauer parameters", "of": {"nucleus": "193Ir"}, "method": {"name": "r²SCAN", "program": "dft", "known_error": "These runs use's own PAW data, which differ from the ground state's."}, "notes": ["Spin–orbit coupling is left out, which can move the gradients at and beside Ir. In our tests it moved some heavy elements' by next to nothing, and Bi's in Bi₂Se₃ by over half."], "values": {"sites": {"Ir": {"isomer_shift_mm_per_s": 0.26, "quadrupole_splitting_mm_per_s": 0.32, "Vzz_1e21_V_per_m2": 2.02, "asymmetry": 0.36, "Vzz_axis": "along c (towards a neighbouring Ge)"}}}, "structure": {"cell": {"a": 3.997, "b": 4.118, "c": 16.462}, "sites": [["Y", "1a", 0, 0, 0], ["Y", "1b", 0, 0.5, 0.4916], ["Y", "1c", 0.5, 0, 0.2094], ["Y", "1d", 0.5, 0.5, 0.7045], ["Ir", "1a", 0, 0, 0.7854], ["Ge", "1a", 0, 0, 0.3528], ["Ge", "1a", 0, 0, 0.6391], ["Ge", "1b", 0, 0.5, 0.1554], ["Ge", "1b", 0, 0.5, 0.8678], ["Ge", "1c", 0.5, 0, 0.5441], ["Ge", "1c", 0.5, 0, 0.869], ["Ge", "1d", 0.5, 0.5, 0.058], ["Ge", "1d", 0.5, 0.5, 0.3481]], "relaxed_in": "r²SCAN", "starting_structure": "a calculated one from the Alexandria database"}, "ground_state": {"method": "r²SCAN", "program": "dft", "energy_above_hull_meV_per_atom": 76, "magnetic_order": "none"}, "notes_on_the_results": {"notes": ["The parameters are for atoms at rest. Velocities are for the γ ray of 73 keV. The splitting has the sign of eQVzz, for the ground level's tabulated quadrupole moment Q of +751 mb (Stone, IAEA, INDC(NDS)-0833, 2021).", "At Ir, a coarser mesh of k-points changes the quadrupole splitting by 0.07 mm/s.", "By Löwdin's projections in the DFT code, Ir's d orbitals hold 8.13 electrons, and dxy + dx²−y² − (dxz + dyz)/2 − dz² is +0.01, with z along the axis of Vzz. These counts move charge from anions to cations, so they compare only between sites with like neighbours, and to about 0.03 electron. A positive imbalance makes Vzz more positive, but uneven p orbitals, which aren't counted, often outweigh it.", "The isomer shift is against Ir metal, from the density at the nucleus by a straight line that is fitted to the measured shifts of 7 sites. So few sites make the known error itself unsure, and five of them are complex ions, which we calculated in salts of our own choice."]}, "run_times": {"this_property": ["r²SCAN single point with electric field gradients (13 atoms, 720 k-points): 2.2 min on 4 vCPUs (Intel Xeon).", "r²SCAN single point with electric field gradients on a coarser k-mesh as a check (13 atoms, 324 k-points): 68 s on 4 vCPUs (Intel Xeon).", "r²SCAN single point (13 atoms, 324 k-points): 18 s on 16 vCPUs (AMD EPYC).", "Together these used 18 vCPU-minutes."]}}